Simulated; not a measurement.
{"formula": "SrPdP", "space_group": "P6_3/mmc", "property": "Bader charges", "method": {"name": "r²SCAN, with Bader's analysis of the density", "program": "our DFT code", "known_error": "In our tests on over 100 crystals, our DFT code's and VASP's mean charges of an element differed by 0.01 e in the median, and by about 0.3 e at most, in perchlorates, where our DFT code's match a calculation with all the electrons."}, "notes": ["A Bader charge is not an oxidation state: in a salt it's usually smaller, and in an alloy it also counts how the atoms share the space.", "Our own script averages the atoms' charges, and gives any maximum of the density on a bond between two like atoms of a non-metal or metalloid to those atoms.", "Electrons between the atoms, as in an electride, count as an atom's unless the density has a maximum there."], "values": {"mean_charges_e": {"Sr": 1.44, "Pd": -0.54, "P": -0.9}, "mean_basin_volumes_Å3": {"Sr": 18.5, "Pd": 23.1, "P": 24.5}}, "structure": {"cell": {"a": 4.135, "c": 8.932}, "sites": [["Sr", "2a", 0, 0, 0], ["Pd", "2c", "1/3", "2/3", 0.25], ["P", "2d", "1/3", "2/3", 0.75]], "relaxed_in": "r²SCAN", "starting_structure": "a calculated one from the Materials Cloud three-dimensional crystals database, as copied in the data set Massive Atomic Diversity"}, "ground_state": {"method": "r²SCAN", "program": "our DFT code", "energy_above_hull_meV_per_atom": 0, "magnetic_order": "none"}, "run_times": {"this_property": ["Our DFT code, r²SCAN single point with Bader charges (6 atoms, 864 k-points): 6 s on 4 vCPUs (AMD EPYC)."]}}